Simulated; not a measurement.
{"formula": "La4W3N10", "space_group": "I4/mmm", "property": "Bader charges", "method": {"name": "r²SCAN, with Bader's analysis of the density", "program": "our DFT code", "known_error": "In our tests on over 100 crystals, our DFT code's and VASP's mean charges of an element differed by 0.01 e in the median, and by about 0.3 e at most, in perchlorates, where our DFT code's match a calculation with all the electrons."}, "notes": ["Sites are numbered by element in the order of the structure's list, and are given only where an element's atoms differ by 0.05 e or more.", "A Bader charge is not an oxidation state: in a salt it's usually smaller, and in an alloy it also counts how the atoms share the space.", "Our own script averages the atoms' charges, and gives any maximum of the density on a bond between two like atoms of a non-metal or metalloid to those atoms.", "Electrons between the atoms, as in an electride, count as an atom's unless the density has a maximum there.", "The values leave out spin–orbit coupling."], "caution": "The crystal's structure or ground state is in some doubt; see the notes after the results.", "structure": {"cell": {"a": 3.993, "c": 28.668}, "sites": [["La", "4e", 0, 0, 0.298], ["La", "4e", 0, 0, 0.4317], ["W", "2a", 0, 0, 0], ["W", "4e", 0, 0, 0.1414], ["N", "4c", 0, 0.5, 0], ["N", "4e", 0, 0, 0.0696], ["N", "4e", 0, 0, 0.2112], ["N", "8g", 0, 0.5, 0.1395]], "relaxed_in": "r²SCAN", "starting_structure": "a calculated one from the Alexandria database"}, "values": {"mean_charges_e": {"La": 1.97, "W": 2.64, "N": -1.58}, "charges_of_unlike_sites_e": {"La1": 1.93, "La2": 2.02, "N1": -1.57, "N2": -1.57, "N3": -1.64, "N4": -1.57}, "mean_basin_volumes_Å3": {"La": 18.4, "W": 9.2, "N": 12.8}}, "ground_state": {"method": "r²SCAN", "program": "our DFT code", "energy_above_hull_meV_per_atom": 63, "magnetic_order": "none"}, "notes_on_the_results": {"notes": ["The remaining notes are on the crystal's structure and ground state.", "The ground state's bands, in r²SCAN, touch or overlap only slightly, and that functional can close a real gap."]}, "run_times": {"this_property": ["Our DFT code, r²SCAN single point with Bader charges (17 atoms, 400 k-points): 34 s on 4 vCPUs (AMD EPYC)."]}}